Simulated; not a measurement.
{"formula": "HfZrS4", "space_group": "C2/m", "property": "Bader charges", "method": {"name": "r²SCAN+rVV10, with Bader's analysis of the density", "program": "our DFT code", "known_error": "In our tests on over 100 crystals, our DFT code's and VASP's mean charges of an element differed by 0.01 e in the median, and by about 0.3 e at most, in perchlorates, where our DFT code's match a calculation with all the electrons."}, "notes": ["A Bader charge is not an oxidation state: in a salt it's usually smaller, and in an alloy it also counts how the atoms share the space.", "Our own script averages the atoms' charges, and gives any maximum of the density on a bond between two like atoms of a non-metal or metalloid to those atoms.", "The values leave out spin–orbit coupling.", "The remaining notes are on the crystal's structure and ground state.", "The gap in r²SCAN+rVV10 is typically 20 to 30% too narrow, by our tests."], "values": {"mean_charges_e": {"Hf": 2.24, "Zr": 2.2, "S": -1.11}, "mean_basin_volumes_Å3": {"Hf": 12.1, "Zr": 12.2, "S": 28.7}}, "structure": {"cell": {"a": 12.184, "b": 3.655, "c": 6.333, "beta": 99.98}, "sites": [["Hf", "2a", 0, 0, 0], ["Zr", "2d", 0, 0.5, 0.5], ["S", "4i", 0.1201, 0, 0.3706], ["S", "4i", 0.3804, 0, 0.1241]], "relaxed_in": "r²SCAN+rVV10", "starting_structure": "a calculated one from the Alexandria database"}, "ground_state": {"method": "r²SCAN+rVV10", "program": "our DFT code", "energy_above_hull_meV_per_atom": 8, "magnetic_order": "none"}, "run_times": {"this_property": ["Our DFT code, r²SCAN+rVV10 single point with Bader charges (6 atoms, 270 k-points): 17 s on 4 vCPUs (AMD EPYC)."]}}